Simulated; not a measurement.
{"formula": "LuOCl", "space_group": "R-3m", "property": "effective masses", "method": {"name": "r²SCAN+rVV10 without spin–orbit coupling or phonons, as the bare bands' conductivity masses, averaged over each edge's carriers at 300 K", "program": "The DFT code and BoltzTraP2 26.3.1", "known_error": "In our tests against HSE06 with spin–orbit coupling, r²SCAN's mean masses were 8% off for the electrons of 12 semiconductors and 13% off for the holes of nine, which were mostly too light."}, "notes": ["A carrier's mass is the harmonic mean over directions.", "The distance to the next band is the least at one k-point, among the states within 0.1 eV of the edge.", "r²SCAN puts lutetium's filled 4f level too high, so it may form the valence top here or mix into it, where a real crystal's doesn't.", "Coordinates of k are in the reciprocal axes of the conventional cell.", "The remaining notes are on the crystal's structure and ground state.", "The gap in r²SCAN+rVV10 is typically 20 to 30% too narrow, by our tests."], "values": {"electron_mass_mₑ": 1.4, "electron_masses_by_direction_mₑ": {"in the ab plane": 0.92, "along c": 44}, "electron_density_of_states_mass_mₑ": 4.1, "effective_density_of_conduction_states_at_300_K_per_cm3": 2.1e+20, "conduction_bottom_at": "near k = (0.34, 0.33, 0.5)", "distance_to_the_next_conduction_band_eV": 1.55, "hole_mass_mₑ": 2.4, "hole_masses_by_direction_mₑ": {"in the ab plane": 3.6, "along c": 1.4}, "hole_density_of_states_mass_mₑ": 3.1, "effective_density_of_valence_states_at_300_K_per_cm3": 1.4e+20, "valence_top_at": "Γ", "distance_to_the_next_valence_band_eV": 0.27}, "structure": {"cell": {"a": 3.685, "c": 27.664}, "sites": [["Lu", "6c", 0, 0, 0.1161], ["O", "6c", 0, 0, 0.1968], ["Cl", "6c", 0, 0, 0.3875]], "relaxed_in": "r²SCAN+rVV10", "starting_structure": "a calculated one, made by putting other elements into a structure from the Materials Project or the Crystallography Open Database and relaxing it with the learned potential PET-OMat"}, "ground_state": {"method": "r²SCAN+rVV10", "program": "dft", "energy_above_hull_meV_per_atom": 0, "magnetic_order": "none"}, "run_times": {"this_property": ["r²SCAN+rVV10 single point with band energies, 4 runs (6 atoms, 100 k-points): from 5 s (bands at 1 k-point) to 17 s (bands at 229 k-points) on 4 vCPUs (Intel Xeon), summing to 47 s.", "r²SCAN+rVV10 single point with band energies, 2 runs (6 atoms, 100 k-points, bands at 320 k-points): 9 to 13 s each on 16 vCPUs (Intel Xeon).", "BoltzTraP2, band interpolation and Boltzmann transport (6 atoms, 6 bands, 487 irreducible k-points): 9 s on 4 vCPUs (AMD EPYC).", "Together these used 9.6 vCPU-minutes."]}}